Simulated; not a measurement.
{"formula": "CaTcCl6", "space_group": "C2/m", "property": "band gap", "method": {"name": "HSE06, without phonons or spin–orbit coupling", "program": "dft", "known_error": "In our one test on a magnet of a 4d or 5d metal HSE06's gap was about 2 eV wider than the measured one, and in 44 magnetic insulators of 3d metals it missed by 0.7 eV on average."}, "notes": ["Whether the gap is direct is judged in the zone of the magnetic cell, which is twice as large as the crystal's primitive cell and folds its bands.", "Excitations within a partly filled d shell can absorb light far below this gap.", "The remaining notes are on the crystal's structure and ground state.", "r²SCAN+rVV10 can choose the wrong magnetic order, or give one to a crystal that really has none."], "values": {"band_gap_eV": 3.14, "gap_type": "direct", "least_direct_gap_eV": 3.14}, "structure": {"cell": {"a": 7.801, "b": 9.757, "c": 6.778, "beta": 113.49}, "sites": [["Ca", "2a", 0, 0, 0], ["Tc", "2c", 0, 0, 0.5], ["Cl", "4i", 0.266, 0, 0.4169], ["Cl", "8j", 0.1326, 0.1695, 0.7678]], "relaxed_in": "r²SCAN+rVV10", "starting_structure": "a calculated one from the Alexandria database"}, "ground_state": {"method": "r²SCAN+rVV10", "program": "dft", "energy_above_hull_meV_per_atom": 53, "band_gap_eV": 1.98, "magnetic_order": "antiferromagnetic"}, "run_times": {"this_property": ["HSE06 single point with band energies (16 atoms, 18 k-points, bands at 4 k-points, spin-polarised): 31 s on 16 vCPUs (Intel Xeon)."]}}